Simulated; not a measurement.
{"material": "amorphous SiO₂/largely crystalline HfO₂ with an oxide layer of 50% In and 50% Ti", "family": "dipole layers between amorphous silica and largely crystalline hafnia", "design": {"dopant": "In", "codopant": "Ti", "share": 50}, "added_cations_1e14_per_cm2": {"In": 3.63, "Ti": 3.63}, "method": "Learned potentials made this structure. NEP89 quenched the two films, and PET-MAD relaxed them, and then, with every mass set to 25 u, melted the middle of the stack at 5000 K, held it at 3200 K for 4.5 ps, cooled it to 1400 K in 9 ps and then to 100 K, and relaxed it. r²SCAN at 500 eV (PAW, Γ point, dipole correction) then relaxed it for up to 12 steps, towards 0.12 eV/Å. Atoms tagged 0 stayed where the potentials put them, and those tagged 2 moved as one body. The undoped stacks' and crystalline oxides' values were calculated beforehand in the DFT code, with the same PAW files. A threshold shift is the vacuum step of a blank, which is the same stack with a layer of HfO₂, less this stack's.", "check_against_measurements": "This method missed its check: for six elements, differences between mean shifts were 0.32 V off, where 0.25 was allowed and predicting no change gives 0.44. That supports a large change's direction, and not its size. The other quantities are unchecked. No measured shift was compared for In. Measured with Ti alone, in other stacks: about +0.25 V for 1 nm of its oxide (Maeng et al., Applied Physics Letters 96, 082905, 2010).", "limits": "There is no silicon channel, gate metal or fixed charge, and the layer was put at the interface by hand. The potentials have no explicit long-range electrostatics. PET-MAD's energies favour large dipoles more than r²SCAN's do, so it probably exaggerates differences between layers. The slab's free faces can set its gap. The melt's height is fixed by an assumed volume for each oxide, which the added thickness mostly repeats.", "note": "This is one small glass. Its step scatters from glass to glass by 0.6 to 1.2 V, depending on the layer, so only the mean of many is a prediction. A state's shares are as the DFT code divides it among the atoms, and another division would give other shares.", "zero_of_the_shifts": "The blank only adds HfO₂ to HfO₂, which should shift nothing, yet its vacuum step lies 0.26 ± 0.05 V from that of the stack with no layer, for an unknown cause. So the zero of these shifts is unsure by about that much, and those from the blank were mostly more negative than the measured ones. This layer's mean shift is negative from the blank and positive from the stack with no layer, so the calculation doesn't show which way it moves a threshold.", "threshold_shift_of_all_cells_V": {"mean": -0.048, "standard_error": 0.059, "cells": 126, "mean_from_the_stack_with_no_layer": 0.223}, "r2SCAN": {"vacuum_step_hafnia_less_silica_eV": -1.077, "slab_gap_eV": 3.031, "highest_filled_state_shares": {"O": 0.95, "Si": 0.0, "Hf": 0.05, "Ti": 0.0, "In": 0.0}, "lowest_empty_state_shares": {"O": 0.52, "Si": 0.03, "Hf": 0.05, "Ti": 0.06, "In": 0.34}, "threshold_shift_V": -0.199, "largest_force_left_eV_per_angstrom": 0.07, "dopants": {"In": {"effective_coordination_number": 4.59, "oxygen_bond_angstrom": 2.134, "share_of_its_oxygens_on_Si": 0.25, "share_of_its_oxygens_on_Hf": 0.69}, "Ti": {"effective_coordination_number": 4.1, "oxygen_bond_angstrom": 1.849, "share_of_its_oxygens_on_Si": 0.24, "share_of_its_oxygens_on_Hf": 0.71}}, "Si_O_Si_bridges": 43, "oxygens_on_one_Si": 10, "O_O_bonds": 0}, "structure_from_the_learned_potentials": {"cell_angstrom": [10.5, 10.5, 29.0], "elements": "O O O O O O Si O Si Si Si O O O O O Si Si Si O O O O O O Si Si Si O O O Si O O O O Si O O O O Si O O O O Si Si O O Si Si O O Si O O O O O Si Si Si Si O O O Si O O O Si O O Hf O O Hf Hf Hf O O O Hf O O O O Hf O O O Hf O O Hf O O O O Hf O Hf O O Hf O O O O O O Hf Hf Hf O Hf Hf O O O Hf Hf O Hf O O O Hf O Hf O O O O O O O O Hf Hf O O Hf O Ti O Ti In Ti O In O O O O O O O Ti O In In O O O", "tags": "0100011001001011101011011001110111101000011011110111000011000001101010102222111211211221221221212221112212222111221111111222111212112121212222111111111111111111111111", "positions_angstrom": [[2.609, 7.785, 8.197], [7.195, 4.742, 11.185], [5.663, 5.964, 8.414], [4.306, 8.141, 6.249], [8.296, 1.01, 6.085], [7.929, 7.071, 12.198], [8.104, 0.555, 10.927], [8.242, 5.737, 7.409], [5.286, 4.387, 8.348], [0.033, 4.439, 11.838], [10.488, 8.053, 6.363], [6.395, 3.799, 7.338], [3.284, 2.07, 11.83], [2.153, 3.563, 5.629], [5.515, 3.562, 9.716], [1.336, 9.862, 9.268], [2.768, 3.553, 11.476], [8.825, 5.439, 5.922], [1.263, 8.265, 8.989], [3.838, 4.085, 7.686], [4.942, 0.779, 10.38], [1.375, 3.682, 12.31], [0.274, 1.742, 5.918], [7.171, 10.092, 9.968], [4.828, 9.562, 17.911], [6.728, 1.001, 6.416], [0.624, 3.317, 6.163], [4.104, 6.213, 12.209], [7.617, 6.904, 9.729], [9.676, 0.251, 10.653], [6.477, 1.127, 8.043], [5.842, 0.159, 9.194], [9.251, 4.121, 12.731], [4.331, 6.452, 13.77], [5.813, 2.598, 12.129], [6.797, 8.0, 7.433], [0.943, 3.481, 9.29], [1.538, 8.068, 5.845], [9.853, 0.628, 8.113], [2.889, 5.972, 6.173], [6.051, 10.086, 5.992], [1.188, 7.337, 11.935], [0.953, 1.913, 9.653], [4.785, 4.361, 5.269], [3.864, 4.648, 11.92], [2.386, 3.924, 9.921], [4.752, 1.372, 11.899], [0.217, 0.51, 9.448], [9.567, 6.902, 5.625], [10.348, 4.271, 10.227], [6.037, 3.401, 16.366], [6.975, 6.34, 11.098], [9.976, 4.324, 5.593], [4.895, 9.647, 8.313], [7.15, 6.618, 8.226], [6.222, 2.207, 5.432], [2.766, 7.021, 11.835], [0.834, 7.628, 10.396], [7.487, 4.775, 5.16], [0.604, 3.731, 7.717], [3.409, 4.463, 6.152], [5.507, 8.925, 6.995], [6.265, 3.812, 5.718], [6.616, 3.261, 10.895], [5.416, 6.736, 11.365], [0.049, 7.833, 8.014], [7.765, 2.136, 10.568], [2.859, 7.511, 6.613], [0.226, 6.034, 12.322], [9.984, 9.557, 6.014], [7.821, 0.149, 12.467], [9.77, 0.587, 6.506], [8.875, 3.63, 21.826], [1.882, 8.881, 21.833], [7.125, 10.295, 22.312], [3.625, 1.235, 23.84], [10.314, 7.42, 19.32], [5.041, 3.492, 19.684], [1.944, 3.93, 19.629], [5.377, 2.382, 23.414], [2.372, 3.229, 15.391], [3.413, 10.258, 15.67], [3.63, 8.926, 23.792], [10.384, 0.993, 18.354], [7.739, 7.835, 18.493], [1.878, 6.159, 22.024], [7.128, 6.486, 23.836], [10.428, 10.328, 20.062], [7.127, 5.045, 22.31], [1.878, 3.631, 21.829], [6.149, 8.299, 14.732], [5.38, 3.628, 21.828], [3.626, 10.294, 22.315], [10.018, 7.885, 16.683], [8.877, 8.879, 21.83], [6.964, 5.94, 18.44], [0.128, 6.486, 23.838], [5.375, 0.908, 22.026], [7.127, 1.236, 23.836], [7.115, 10.187, 16.122], [8.815, 5.787, 13.747], [8.521, 2.07, 18.683], [8.876, 2.383, 23.411], [3.628, 3.677, 23.786], [1.589, 5.343, 17.81], [1.879, 7.63, 23.416], [1.877, 0.909, 22.025], [0.126, 1.237, 23.838], [3.629, 6.484, 23.836], [3.778, 9.962, 20.193], [9.785, 5.092, 15.351], [3.647, 4.893, 20.217], [0.127, 10.296, 22.314], [3.627, 5.045, 22.31], [9.051, 8.911, 19.711], [8.933, 10.025, 17.919], [3.1, 4.645, 16.475], [3.368, 8.439, 16.662], [5.032, 4.391, 15.576], [0.497, 10.267, 15.237], [2.189, 8.209, 18.192], [5.378, 7.631, 23.412], [1.877, 2.382, 23.414], [0.126, 8.927, 23.789], [5.418, 8.774, 19.709], [1.87, 0.786, 17.803], [5.545, 1.611, 19.054], [8.877, 0.906, 22.024], [3.653, 0.805, 18.791], [5.375, 8.88, 21.827], [8.025, 8.367, 16.469], [7.013, 6.561, 16.501], [5.378, 6.157, 22.021], [0.183, 4.887, 20.229], [7.124, 8.928, 23.786], [0.39, 2.563, 19.479], [7.127, 3.679, 23.788], [7.109, 9.855, 20.081], [0.124, 3.678, 23.785], [0.127, 5.046, 22.311], [8.878, 7.631, 23.415], [8.878, 6.158, 22.024], [5.43, 6.871, 19.258], [9.104, 3.692, 19.751], [6.034, 4.095, 17.891], [0.787, 7.107, 17.873], [7.147, 4.645, 20.128], [5.636, 6.38, 15.036], [5.353, 0.156, 15.053], [9.275, 3.809, 16.48], [3.326, 2.286, 20.084], [7.064, 0.784, 17.903], [4.93, 0.287, 13.062], [4.18, 6.622, 16.425], [6.933, 5.539, 14.088], [0.784, 8.397, 13.059], [1.807, 7.677, 15.616], [10.354, 2.324, 16.632], [3.464, 3.508, 18.016], [0.374, 8.552, 14.901], [7.6, 3.358, 15.916], [7.454, 8.839, 13.185], [1.777, 1.324, 15.704], [8.87, 4.81, 18.041], [8.918, 7.96, 14.515], [5.542, 1.858, 16.384]]}, "structure_after_r2SCAN": {"cell_angstrom": [10.5, 10.5, 29.0], "elements": "O O O O O O Si O Si Si Si O O O O O Si Si Si O O O O O O Si Si Si O O O Si O O O O Si O O O O Si O O O O Si Si O O Si Si O O Si O O O O O Si Si Si Si O O O Si O O O Si O O Hf O O Hf Hf Hf O O O Hf O O O O Hf O O O Hf O O Hf O O O O Hf O Hf O O Hf O O O O O O Hf Hf Hf O Hf Hf O O O Hf Hf O Hf O O O Hf O Hf O O O O O O O O Hf Hf O O Hf O Ti O Ti In Ti O In O O O O O O O Ti O In In O O O", "tags": "0100011001001011101011011001110111101000011011110111000011000001101010102222111211211221221221212221112212222111221111111222111212112121212222111111111111111111111111", "positions_angstrom": [[2.609, 7.785, 8.197], [7.292, 4.751, 11.188], [5.663, 5.964, 8.414], [4.306, 8.141, 6.249], [8.296, 1.01, 6.085], [8.116, 7.106, 12.187], [8.105, 0.541, 10.933], [8.242, 5.737, 7.409], [5.286, 4.387, 8.348], [0.122, 4.513, 11.859], [10.488, 8.053, 6.363], [6.395, 3.799, 7.338], [3.344, 2.122, 11.808], [2.153, 3.563, 5.629], [5.561, 3.578, 9.717], [1.325, 9.87, 9.26], [2.822, 3.591, 11.434], [8.825, 5.439, 5.922], [1.273, 8.273, 8.981], [3.838, 4.085, 7.686], [4.991, 0.794, 10.405], [1.45, 3.719, 12.297], [0.274, 1.742, 5.918], [7.183, 10.083, 9.958], [5.077, 9.812, 17.991], [6.728, 1.001, 6.416], [0.624, 3.317, 6.163], [4.209, 6.222, 12.279], [7.635, 6.908, 9.725], [9.67, 0.21, 10.657], [6.477, 1.127, 8.043], [5.851, 0.158, 9.198], [9.358, 4.234, 12.79], [4.406, 6.256, 13.86], [5.869, 2.654, 12.13], [6.797, 8.0, 7.433], [0.938, 3.491, 9.297], [1.538, 8.068, 5.845], [9.853, 0.628, 8.113], [2.889, 5.972, 6.173], [6.051, 10.086, 5.992], [1.333, 7.398, 11.939], [0.9, 1.929, 9.686], [4.785, 4.361, 5.269], [3.908, 4.713, 11.81], [2.407, 3.903, 9.878], [4.807, 1.429, 11.911], [0.2, 0.511, 9.458], [9.567, 6.902, 5.625], [10.396, 4.333, 10.252], [6.333, 3.556, 16.423], [7.098, 6.356, 11.146], [9.976, 4.324, 5.593], [4.895, 9.647, 8.313], [7.15, 6.618, 8.226], [6.222, 2.207, 5.432], [2.922, 7.136, 11.942], [0.976, 7.586, 10.388], [7.487, 4.775, 5.16], [0.604, 3.731, 7.717], [3.409, 4.463, 6.152], [5.507, 8.925, 6.995], [6.265, 3.812, 5.718], [6.676, 3.286, 10.886], [5.557, 6.759, 11.503], [0.049, 7.833, 8.014], [7.797, 2.129, 10.565], [2.859, 7.511, 6.613], [0.396, 6.09, 12.357], [9.984, 9.557, 6.014], [7.805, 0.155, 12.474], [9.77, 0.587, 6.506], [9.078, 3.85, 21.89], [2.085, 9.102, 21.897], [7.328, 10.515, 22.375], [3.828, 1.456, 23.904], [10.778, 7.73, 19.533], [5.276, 3.683, 19.734], [2.169, 4.126, 19.692], [5.58, 2.602, 23.478], [2.557, 3.421, 15.464], [3.709, 10.598, 15.818], [3.834, 9.147, 23.855], [10.588, 1.191, 18.418], [8.34, 7.778, 18.574], [2.081, 6.38, 22.087], [7.331, 6.706, 23.9], [10.629, 10.561, 20.143], [7.33, 5.265, 22.374], [2.081, 3.852, 21.893], [5.988, 8.428, 14.546], [5.583, 3.848, 21.891], [3.83, 10.514, 22.379], [10.507, 8.005, 16.696], [9.08, 9.099, 21.894], [7.216, 6.124, 18.438], [0.332, 6.706, 23.902], [5.579, 1.128, 22.09], [7.33, 1.457, 23.9], [7.318, 10.136, 16.184], [9.019, 5.91, 13.813], [8.713, 2.196, 18.766], [9.079, 2.603, 23.475], [3.832, 3.897, 23.849], [1.875, 5.526, 17.904], [2.082, 7.851, 23.48], [2.081, 1.129, 22.089], [0.33, 1.457, 23.902], [3.832, 6.704, 23.9], [3.939, 10.211, 20.253], [10.064, 5.276, 15.39], [3.869, 5.094, 20.27], [0.33, 10.516, 22.378], [3.831, 5.265, 22.374], [9.332, 9.076, 19.816], [9.208, 10.132, 17.965], [3.375, 4.793, 16.517], [3.702, 8.674, 16.605], [5.273, 4.488, 15.658], [0.73, 10.47, 15.145], [2.53, 8.395, 18.113], [5.581, 7.852, 23.476], [2.08, 2.602, 23.478], [0.33, 9.148, 23.853], [5.552, 8.994, 19.797], [2.054, 0.987, 17.853], [5.762, 1.804, 19.117], [9.08, 1.126, 22.087], [3.855, 1.031, 18.817], [5.579, 9.1, 21.891], [8.481, 8.496, 16.614], [7.192, 6.894, 16.546], [5.581, 6.377, 22.085], [0.377, 5.079, 20.286], [7.328, 9.148, 23.85], [0.6, 2.776, 19.502], [7.33, 3.899, 23.852], [7.313, 9.966, 20.047], [0.327, 3.899, 23.849], [0.33, 5.267, 22.375], [9.081, 7.852, 23.478], [9.081, 6.378, 22.088], [5.754, 7.138, 19.266], [9.31, 3.868, 19.803], [6.316, 4.25, 17.94], [1.11, 7.284, 18.056], [7.361, 4.855, 20.18], [5.773, 6.586, 15.044], [5.63, 0.328, 15.046], [9.543, 3.986, 16.512], [3.538, 2.492, 20.141], [7.247, 0.865, 17.966], [4.964, 0.405, 13.123], [4.414, 6.787, 16.467], [7.144, 5.755, 14.183], [0.858, 8.517, 12.973], [2.281, 8.12, 15.332], [10.549, 2.452, 16.66], [3.731, 3.654, 18.062], [0.69, 8.754, 14.835], [7.874, 3.608, 15.916], [7.584, 8.83, 13.247], [1.993, 1.5, 15.741], [9.117, 4.948, 18.073], [9.096, 8.09, 14.601], [5.954, 1.974, 16.43]]}, "run_times": ["melt and quench of 2 cells with the learned potential PET-MAD, 64 runs (166 atoms): 2,006 to 6,057 s each on 4 vCPUs (AMD EPYC, Intel Xeon).", "r²SCAN relaxation, 127 runs (166 atoms): 87 to 971 s each on 16 vCPUs (AMD EPYC, Intel Xeon).", "HSE06 single point, 4 runs (166 atoms): 554 to 1,938 s each on 16 vCPUs (AMD EPYC, Intel Xeon)."]}